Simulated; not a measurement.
{"formula": "Ba2Rh3PdSn4", "space_group": "P-4m2", "property": "orbital make-up of the electronic states", "method": {"name": "r²SCAN, with Löwdin's projections of the states", "program": "our DFT code", "known_error": "In our tests on 61 crystals, our DFT code and VASP agreed within 0.05 eV on a centre and 1 point on a share nine times in ten, but another choice of orbitals often changes a share by 10 to 60% of itself, and typically moves a centre by 0.1 eV, or by 0.3 for an early metal's d and 0.7 for a metal's p."}, "notes": ["Our DFT code projects the states on free atoms' orbitals, made orthogonal by Löwdin's method, and our own script averages over energy, so counts and shares are approximate.", "A shell's centre is the mean energy of the middle 80% of its filled states, over all its element's atoms, and its marks are the means around their 10% and 90% points. Its count includes its share of the bonds, so a formally empty shell has one too.", "Energies are from the Fermi level, and states are counted down to −12 eV, or −17 for Ba 5p, Sn 5s and Sn 5p. A shell may have gaps between its marks, so its centre is a mean and needn't be a level. Weight in a distant band can pull a mark far out, and the centre too.", "Densities of states are of both spins, and are converged to about 5%, except beside narrow peaks and in dips. Those at the Fermi level are averaged over about 0.1 eV, so beside a steep edge they take in its tail.", "The rest of the states lies in shells that aren't named, such as most elements' outer s, or in no orbital, as between the atoms. Most metals' empty p shells aren't projected on, so their neighbours' counts and shares take in part of that weight.", "The empty d shell of Ba is projected on for the shares, and not for the counts.", "The d shell of Ba is wide enough to take in part of the neighbours' states, so its weight at the Fermi level can be too high.", "These states are calculated without spin–orbit coupling, which would split Ba 5p and Sn 5p."], "values": {"filled_shells": {"Ba 5p": {"electrons_per_atom": 6.0, "centre_eV": -13.34, "lower_mark_eV": -13.5, "upper_mark_eV": -12.4}, "Rh 4d": {"electrons_per_atom": 8.6, "centre_eV": -2.1, "lower_mark_eV": -3.6, "upper_mark_eV": -0.9}, "Pd 4d": {"electrons_per_atom": 9.4, "centre_eV": -3.24, "lower_mark_eV": -4.2, "upper_mark_eV": -2.0}, "Sn 5s": {"electrons_per_atom": 1.5, "centre_eV": -7.54, "lower_mark_eV": -8.8, "upper_mark_eV": -3.3}, "Sn 5p": {"electrons_per_atom": 2.8, "centre_eV": -2.76, "lower_mark_eV": -5.5, "upper_mark_eV": -0.4}}, "states_at_the_fermi_level_per_eV_per_atom": 0.71, "mean_states_per_eV_per_atom_in_ranges_from_the_fermi_level": {"−1.5 to 0 eV": 0.65, "−0.3 to 0 eV": 0.72, "0 to 0.3 eV": 0.62, "0 to 1.5 eV": 0.51}, "shares_at_the_fermi_level_percent": {"Sn 5p": 35, "Rh 4d": 34, "Ba 5d": 17, "Pd 4d": 5, "Sn 5s": 4, "the rest": 7}, "states_at_the_fermi_level_per_eV_per_atom_of_its_element": {"Ba 5d": 0.59, "Rh 4d": 0.79, "Pd 4d": 0.33, "Sn 5s": 0.063, "Sn 5p": 0.62}}, "structure": {"cell": {"a": 4.732, "c": 10.572}, "sites": [["Ba", "2g", 0, 0.5, 0.2437], ["Rh", "1a", 0, 0, 0], ["Rh", "2g", 0, 0.5, 0.6249], ["Pd", "1b", 0.5, 0.5, 0], ["Sn", "1c", 0.5, 0.5, 0.5], ["Sn", "1d", 0, 0, 0.5], ["Sn", "2g", 0, 0.5, 0.8801]], "relaxed_in": "r²SCAN", "starting_structure": "a calculated one from the Alexandria database"}, "ground_state": {"method": "r²SCAN", "program": "our DFT code", "energy_above_hull_meV_per_atom": 31, "magnetic_order": "none"}, "notes_on_the_results": {"notes": ["Within 1.5 eV of the Fermi level the density of states, per eV and atom and averaged over about 0.1 eV, is highest (0.96) at the lower end of that range. Within 1.5 eV of the Fermi level it is lowest (0.40) at +1.30 eV."]}, "run_times": {"this_property": ["Our DFT code, r²SCAN single point with density of states, 2 runs (10 atoms, 256 k-points, 1,372-point k-mesh for the density of states): 37 to 46 s each on 16 vCPUs (AMD EPYC).", "Of these, the runs added for the analysis of the shells (methods run: r²SCAN) used 9.9 vCPU-minutes.", "Of these, the runs added for the analysis of the Fermi level (methods run: r²SCAN) used 12 vCPU-minutes.", "A calculation may also rest on runs that weren't added for it."]}}